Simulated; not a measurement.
{"subject": "Segregation of Mn in place of Si to the coincidence interface of C54 TiSi2(001) with two sheets of graphene", "series": ["Guests in place of Si at the coincidence interface of C54 TiSi2(001) with two sheets of graphene, in which the guest changes", "Mn in place of Si at the interfaces of TiSi2 (C54), in which the other material or the faces that meet changes"], "method": "Plane-wave PAW r²SCAN+rVV10, at a cutoff of 480 eV, with no spin–orbit coupling, zero-point energy or entropy. The periodic cell has 111 sites and one guest for every 0.59 nm² of the interface, 8.2 Å from its images. Its size is fixed, and its second interface, whose atoms are held, is 16.0 Å away across the TiSi2. The learned potential PET-OMAT proposed forms at the interface from 84 starts. r²SCAN+rVV10 relaxed 6 of those forms, mostly the likeliest to be lowest. The perfect crystal, in a cell of 96 sites, was searched likewise. Throughout, the perfect crystal included, the guest replaces one Si atom. It may prefer another sort of site, which isn't compared here. A guest beside a vacancy wasn't tried, and a large one may lie lower there. Nor was it tried on the sites of the C or inside that, where it may lie lower. Relaxations ran to 0.015 eV/Å, looser than the program's default, on 6 k-points with a Gaussian smearing of 0.25 eV. Each energy is a single point on 41 k-points, at a smearing of 0.15 eV, with a search for lower electronic states, extrapolated to no smearing. In those the program solves a few k-points and interpolates to the rest, which isn't its default, and the search's trials take a coarser mesh. The other cells' meshes are about as dense. The other methods are such single points on r²SCAN+rVV10's lowest structures, scaled to their own volume of TiSi2: rev-vdW-DF2 (390 eV, lengths × 1.0059) and RPBE+D4 (390 eV, lengths × 0.9936). Neighbours are an element's atoms up to 1.25 times as far as its nearest. A segregation energy is a form's energy less that of the guest's lowest form in the perfect crystal, so a negative one means that the interface binds it. Whether the guest would dissolve or precipitate isn't tested.", "known_errors": "In our tests on 6 cases at interfaces, twice the area moved the lowest segregation energy by 0.04 eV on average (8% of the mean size, and at most 0.11 eV), and the change in the work of separation by 0.07 eV on average (8% of the mean size, and at most 0.18 eV). Harder searches on other potentials found a form over 0.05 eV lower, in the bulk or at the interface, in none of 20 random cases, and on the faces in 4 of 20. None of those tests had a compound wire or SiO2. ", "lab_check": "Too few measurements could be compared to pass or fail our segregation energies at interfaces. Against the only one, a loosely measured enthalpy at Al's interface with Al₂O₃, r²SCAN bound the guest too weakly, by 57% of the measured size.", "clean_interface": {"method": "r²SCAN+rVV10", "surface_cells_of_wire_and_partner": [1, 4], "angle_between_their_shortest_lattice_vectors_deg": 0.1, "wire_strain_percent": 0, "partner_principal_strains_percent": [-2.8, -3.4], "wire_thickness_A": 16.0, "partner_thickness_A": 6.6, "wire_atoms_in_a_full_layer": 9, "wire_atoms_added_at_the_interface": 0, "wires_outer_layers": [{"atoms": 1, "spacing_from_the_partners_first_layer_A": 2.15}, {"atoms": 8, "spacing_from_the_partners_first_layer_A": 3.26}], "pairs_across_the_interface": {"Si-C": {"shortest_A": 3.19}, "Ti-C": {"shortest_A": 2.44, "within_2.83_A": {"pairs_per_nm2": 10.2, "mean_A": 2.48}}}, "parted_face": "The faces keep the interface's own arrangement or number of atoms, so they aren't both perfect.", "work_of_adhesion_against_a_perfect_face_J_m2": 0.44, "work_of_parting_one_layer_within_the_wire_J_m2": 3.76, "found_by": "learned potentials' searches over translations and the number of the wire's formula units, with the lowest forms relaxed in r²SCAN+rVV10. The orientation and termination were chosen, and the interface was kept sharp.", "antisites": "The clean interface already has Si on a site of the crystal's Ti (2.0 Å from the plane). Sites here are named by their atoms in the clean cell. So a guest or vacancy in such an atom's place is really on the other sublattice, and its binding includes that antisite's removal, while the other element in its place restores the crystal's order."}, "in_the_perfect_crystal": [{"form": "in place of Si", "r²SCAN+rVV10": {"site_without_the_guest": {"neighbours": "5 Si at a mean 2.65 Å and 5 Ti at a mean 2.66 Å", "Voronoi_volume_A3": 13.9}, "guest_to_neighbours_A": {"Si": [2.52, 2.52, 2.63, 2.7, 2.7, 3.14, 3.14, 3.15, 3.15], "Ti": [2.62, 2.62, 2.77, 2.77, 2.82]}, "guest_Voronoi_volume_A3": 13.9, "largest_move_of_the_host_A": 0.08, "guest_Bader_charge_e": 0.17, "guest_Hirshfeld_moment_muB": 3.37}, "rev-vdW-DF2": {"guest_Hirshfeld_moment_muB": 2.65}, "RPBE+D4": {"guest_Hirshfeld_moment_muB": 2.58}}], "at_the_interface": [{"form": "in place of Si, 2.0 Å from the plane", "such_places_per_nm2": 1.7, "r²SCAN+rVV10": {"site_without_the_guest": {"neighbours": "5 Si at a mean 2.67 Å and 3 Ti at a mean 2.81 Å", "Voronoi_volume_A3": 18.3}, "guest_to_neighbours_A": {"Si": [2.39, 2.41, 2.46, 2.49, 2.64, 2.7], "Ti": [2.75, 3.02, 3.04]}, "guest_Voronoi_volume_A3": 16.5, "largest_move_of_the_host_A": 0.48, "guest_Bader_charge_e": 0.25, "guest_Hirshfeld_moment_muB": 3.04, "segregation_energy_eV": -1.83}, "rev-vdW-DF2": {"guest_Hirshfeld_moment_muB": 2.32}, "RPBE+D4": {"guest_Hirshfeld_moment_muB": 2.27}}, {"form": "in place of Si, 1.6 Å from the plane", "such_places_per_nm2": 1.7, "r²SCAN+rVV10": {"site_without_the_guest": {"neighbours": "4 Si at a mean 2.72 Å, 4 Ti at a mean 2.65 Å and 9 C at a mean 3.61 Å", "Voronoi_volume_A3": 16.3}, "guest_off_that_site_A": 0.72, "guest_to_neighbours_A": {"Si": [2.48, 2.51, 2.58, 2.6, 2.67], "Ti": [2.67, 2.72, 2.91, 3.28], "C": [3.09, 3.23, 3.48, 3.49, 3.8, 3.82]}, "guest_Voronoi_volume_A3": 16.1, "largest_move_of_the_host_A": 0.55, "guest_Bader_charge_e": 0.2, "guest_Hirshfeld_moment_muB": 3.51, "segregation_energy_eV": -1.02}}, {"form": "in place of Si, 1.6 Å from the plane (the roomiest site)", "such_places_per_nm2": 1.7, "r²SCAN+rVV10": {"site_without_the_guest": {"neighbours": "5 Si at a mean 2.84 Å, 3 Ti at a mean 2.59 Å and 9 C at a mean 3.70 Å", "Voronoi_volume_A3": 18.5}, "guest_off_that_site_A": 0.52, "guest_to_neighbours_A": {"Si": [2.53, 2.62, 2.62, 3.01, 3.13], "Ti": [2.76, 2.77, 3.05], "C": [3.24, 3.32, 3.32, 3.44, 3.61, 3.61, 3.8, 3.93, 3.94]}, "guest_Voronoi_volume_A3": 18.9, "largest_move_of_the_host_A": 0.15, "guest_Bader_charge_e": 0.43, "guest_Hirshfeld_moment_muB": 4.0, "segregation_energy_eV": -0.97}}, {"form": "in place of Si, 3.8 Å from the plane", "such_places_per_nm2": 1.7, "r²SCAN+rVV10": {"site_without_the_guest": {"neighbours": "4 Si at a mean 2.56 Å and 5 Ti at a mean 2.67 Å", "Voronoi_volume_A3": 13.8}, "guest_to_neighbours_A": {"Si": [2.38, 2.49, 2.52, 2.61, 2.84, 2.91, 2.97], "Ti": [2.63, 2.64, 2.78, 2.8, 3.01]}, "guest_Voronoi_volume_A3": 13.8, "largest_move_of_the_host_A": 0.32, "guest_Bader_charge_e": 0.16, "guest_Hirshfeld_moment_muB": 3.11, "segregation_energy_eV": -0.69}}, {"form": "in place of Si, 3.8 Å from the plane", "such_places_per_nm2": 1.7, "r²SCAN+rVV10": {"site_without_the_guest": {"neighbours": "5 Si at a mean 2.66 Å and 5 Ti at a mean 2.65 Å", "Voronoi_volume_A3": 14.0}, "guest_to_neighbours_A": {"Si": [2.46, 2.58, 2.58, 2.61, 2.88, 2.91, 3.03], "Ti": [2.67, 2.7, 2.73, 2.84, 2.9]}, "guest_Voronoi_volume_A3": 14.4, "largest_move_of_the_host_A": 0.36, "guest_Bader_charge_e": 0.22, "guest_Hirshfeld_moment_muB": 3.33, "segregation_energy_eV": -0.61}}], "lowest_form": {"segregation_energy_eV": {"r²SCAN+rVV10": -1.83, "rev-vdW-DF2": -1.75, "RPBE+D4": -2.18}, "agreement": "The methods agree on the sign. In r²SCAN+rVV10, rev-vdW-DF2 and RPBE+D4 the interface binds the guest. They span 0.43 eV, or 20% of the largest."}, "cohesion": {"method": "The cell is parted between its two materials by 13 Å of vacuum, with a dipole correction, and relaxed. The change in the work of separation is the guest's energy on the faces less that in its lowest form at the interface (Rice and Wang's measure), so a positive one strengthens it and a negative one embrittles it. This is ideal brittle parting, with no plasticity, and it matters only as far as the guest gathers there. r²SCAN+rVV10 relaxed 3 of the potential's forms on the faces. The two materials stay joined at the cell's second interface.", "lab_check": "This sort missed its lab check, of the sign of a guest's effect on adhesion. With the guest in the lowest form that counted on either face, r²SCAN (in some cases r²SCAN+rVV10) had the right sign in 12 of 13 cases where it lowers a measured adhesion, and in 6 of 11 where it raises one (3 of 11 before we found values on oxides' faces unsound, and stopped counting them). With the guest kept on the wire's face those were 9 of 13 and 9 of 11. Most of the measurements are loose, and a bare face can be far more reactive than a real one.", "doubts": ["Some of these results are doubtful; see the notes after them."], "with_the_guest_on_the_face_of_the_wire": {"form": "in place of Si, 0.5 Å beneath the outermost plane of the face of TiSi2, though open to the vacuum", "r²SCAN+rVV10": {"site_without_the_guest": {"neighbours": "5 Si at a mean 2.75 Å and 3 Ti at a mean 2.58 Å"}, "guest_off_that_site_A": 1.22, "guest_to_neighbours_A": {"Si": [2.41, 2.43, 2.43, 2.51, 2.81], "Ti": [2.64, 2.78, 3.06]}, "largest_move_of_the_host_A": 0.75, "guest_Bader_charge_e": 0.29, "guest_Hirshfeld_moment_muB": 3.26, "change_in_work_function_eV": -0.03, "segregation_energy_eV": -1.79}, "rev-vdW-DF2": {"guest_Hirshfeld_moment_muB": 2.6}, "RPBE+D4": {"guest_Hirshfeld_moment_muB": 2.55}, "change_in_work_of_separation_eV_per_guest": {"r²SCAN+rVV10": 0.04, "rev-vdW-DF2": 0.0, "RPBE+D4": -0.16}, "at_this_coverage": {"r²SCAN+rVV10": {"J_m2": 0.01, "percent_of_the_clean_work": 1.9}}, "agreement": "In RPBE+D4 it lowers the work of this parting, which may not be the easiest. In r²SCAN+rVV10 and rev-vdW-DF2 the value is within 0.05 eV of zero. They span 0.20 eV, or 125% of the largest.", "on_another_form": "In rev-vdW-DF2 and RPBE+D4 the change is that of another of r²SCAN+rVV10's forms there, which lies lower in those methods."}, "with_the_guest_on_the_face_of_the_other_material": "No form there counted, so there's no value, though that parting may be the easier one.", "notes_on_the_results": {"doubts": ["So its faces are metastable, and the value of a guest that disturbs them is unsure by up to about 0.4 eV."]}}, "structure": {"about": "The lowest form at the interface, relaxed in r²SCAN+rVV10, in Å, from the guest outwards. The interface is normal to z.", "cell": [[7.103, 4.125, 0.0], [-7.145, 4.125, 0.0], [0.772, -0.391, 22.646]], "atoms": "Mn 0.00 0.00 0.00; Si 0.04 1.38 -1.95; Si -0.02 -1.39 -1.96; Si 0.20 -2.45 0.19; Si -0.19 2.48 0.18; Si 2.25 1.36 0.28; Si -2.26 -1.47 0.16; Ti 2.14 -1.10 1.34; Ti -2.38 0.03 -1.86; Ti 2.40 -0.07 -1.86; C -0.23 0.18 3.54; C 0.96 -0.51 3.45; Si -3.29 1.87 -0.10; C -1.41 -0.51 3.51; C -0.24 1.56 3.55; C 0.97 -1.88 3.36; Si 2.37 2.64 -1.87; C 2.15 0.18 3.41; Si -2.36 -2.72 -1.91; Si -2.28 2.84 -1.96; C -1.40 -1.88 3.48; C 0.95 2.24 3.47; Si 1.19 0.64 -4.04; Si -1.17 -0.66 -4.04; C -0.22 -2.57 3.42; C -2.60 0.18 3.41; C 2.14 1.56 3.44; C -1.42 2.24 3.46; C -2.60 1.55 3.38; C 2.16 -2.57 3.24; Ti -1.18 2.04 -4.07; Ti 1.21 -2.08 -4.06; C 3.34 -0.51 3.32; Ti 4.86 0.07 0.26; Ti -4.89 -0.09 0.24; C -2.58 -2.57 3.42; C -3.78 -0.51 3.32; C 3.35 -1.89 3.29; C -0.20 -3.94 3.39; Si -4.81 1.33 -1.92; Si -3.59 0.66 -4.01; C -3.78 -1.88 3.41; Si 3.60 -0.69 -4.03; C 4.53 0.19 3.34; Ti 3.56 2.04 -4.05; C -4.97 0.17 3.23; Si -1.20 0.65 -6.18; Si 1.23 -0.69 -6.17; Ti 1.20 2.05 -6.16; Ti -1.16 -2.08 -6.16; C 5.72 -0.51 3.39; C -0.38 0.27 6.78; C -0.37 -1.10 6.76; C 0.81 0.96 6.76; C 2.00 0.27 6.70; C -1.57 0.96 6.76; C 0.82 -1.79 6.73; C -6.16 -0.51 3.35; C 2.01 -1.10 6.68; Si -3.51 -0.68 -6.16; Si 3.55 0.65 -6.16; Si -5.88 -0.69 -4.01; Si -1.16 3.45 -6.17; C -1.55 -1.79 6.76; Si 5.93 0.66 -4.02; C 0.80 2.33 6.78; C -2.75 0.27 6.71; C -1.57 2.33 6.76; Ti -7.09 0.00 -1.84; C -2.74 -1.10 6.73; Ti -3.55 2.04 -6.16; C -0.39 3.02 6.79; C 3.18 0.96 6.70; C 0.83 -3.17 6.74; C 3.20 -1.79 6.67; C -1.54 -3.17 6.76; C -0.35 -3.85 6.77; C -3.94 0.96 6.68; C -3.93 -1.79 6.71; C 4.37 0.27 6.71; C 4.38 -1.10 6.70; Ti 0.02 -0.02 -8.29; C -5.12 0.27 6.71; C -5.12 -1.10 6.73; Si -5.95 0.64 -6.16; Si -2.33 1.37 -8.29; Si -0.03 2.73 -8.29; Si 2.36 -1.40 -8.29; Si 0.07 -2.76 -8.28; Si -2.39 -1.40 -8.28; Si 2.42 1.36 -8.28; Ti -4.73 -0.02 -8.29; Ti 4.77 -0.02 -8.29; Si -0.26 -1.14 10.12; Ti -0.40 1.66 10.07; Si 1.87 0.32 10.12; Si 0.01 -1.41 -10.41; Si 0.03 1.38 -10.42; Si -2.89 0.33 10.12; Ti 1.99 -2.47 10.08; Ti 2.40 -0.02 -10.45; Ti -2.35 -0.02 -10.46; Ti -2.75 -2.46 10.08; Si -2.32 -2.74 -10.41; Si 2.37 2.71 -10.41; Si -2.38 2.72 -10.42; Si 4.47 -1.12 10.11; Si -5.01 -1.14 10.12; Si -4.72 1.38 -10.41; Si 6.60 0.32 10.12; Ti -7.10 -0.02 -10.46"}, "run_times": ["r²SCAN+rVV10 stresses of the perfect crystal, for its lattice, in the DFT code (6 atoms): 131 s on 16 vCPUs (AMD EPYC).", "relaxations with the learned potential PET-OMAT, which propose the guest's sites, 3 runs (96 to 111 atoms): 50 to 288 s each on 16 vCPUs (AMD EPYC).", "r²SCAN+rVV10 relaxation, 19 runs (96 to 111 atoms): 78 to 1,476 s each on 8 vCPUs (AMD EPYC, AMD EPYC 9755, Intel Xeon).", "r²SCAN+rVV10 single point, with a search for lower electronic states, in the DFT code, 3 runs (96 to 111 atoms): 364 to 4,414 s each on 8 vCPUs (AMD EPYC, Intel Xeon).", "r²SCAN+rVV10 single point, with a search for lower electronic states, in the DFT code, 8 runs (96 to 111 atoms): 199 to 746 s each on 16 vCPUs (AMD EPYC, AMD EPYC 9755, Intel Xeon).", "rev-vdW-DF2 stresses of the perfect crystal, for its lattice, in the DFT code (6 atoms): 64 s on 16 vCPUs (AMD EPYC).", "rev-vdW-DF2 single point, with a search for lower electronic states, in the DFT code, 4 runs (96 to 111 atoms): 124 to 286 s each on 16 vCPUs (AMD EPYC, Intel Xeon).", "rev-vdW-DF2 single point, with a search for lower electronic states, in the DFT code, 3 runs (96 to 111 atoms): 246 to 915 s each on 8 vCPUs (AMD EPYC, Intel Xeon).", "RPBE+D4 stresses of the perfect crystal, for its lattice, in the DFT code (6 atoms): 67 s on 16 vCPUs (AMD EPYC).", "RPBE+D4 single point, with a search for lower electronic states, in the DFT code, 4 runs (96 to 111 atoms): 118 to 253 s each on 16 vCPUs (AMD EPYC, Intel Xeon).", "RPBE+D4 single point, with a search for lower electronic states, in the DFT code, 3 runs (96 to 111 atoms): 325 to 750 s each on 8 vCPUs (Intel Xeon)."]}